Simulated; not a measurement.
{"formula": "NaFe(SeO4)2", "space_group": "C2/m", "property": "altermagnetism and spin splitting", "method": {"name": "r²SCAN+U (U = 2.5 eV on Fe)", "program": "dft", "known_error": "Its classing of a given order agreed with a second analysis for all 137 antiferromagnets in our tests, so it is as sure as the calculated order and structure."}, "notes": ["In the calculated order, spins are opposed in half of the Fe–Fe pairs at 4.94 Å and in all at 5.46 Å. The real crystal's pattern can be another.", "The remaining notes are on the crystal's structure and ground state.", "In our tests on oxides, the gap in r²SCAN with a U missed measured ones by 0.5 eV on average, and was about as often too wide as too narrow.", "r²SCAN+U can choose the wrong magnetic order, or give one to a crystal that really has none."], "structure": {"cell": {"a": 8.241, "b": 5.465, "c": 7.124, "beta": 91.63}, "sites": [["Na", "2a", 0, 0, 0], ["Fe", "2c", 0, 0, 0.5], ["Se", "4i", 0.3626, 0, 0.7251], ["O", "4i", 0.2374, 0, 0.54], ["O", "4i", 0.2804, 0, 0.9266], ["O", "8j", 0.0194, 0.2538, 0.2925]], "relaxed_in": "r²SCAN+U (U = 2.5 eV on Fe)", "starting_structure": "a measured one from the Crystallography Open Database"}, "values": {"is_altermagnet": false, "largest_spin_moment_within_a_sphere_μB": 4.02}, "ground_state": {"method": "r²SCAN+U", "program": "dft", "energy_above_hull_meV_per_atom": 0, "magnetic_order": "antiferromagnetic"}, "notes_on_the_results": {"notes": ["It isn't an altermagnet, since a translation takes one spin's atoms to the other's, which makes the two spins' bands the same at every k-point. None of the orders that were searched is one."]}}